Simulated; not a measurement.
{"formula": "Ru2VGa", "space_group": "Fm-3m", "property": "Seebeck coefficient against doping and temperature", "of": {"carriers": "electrons"}, "method": {"name": "Boltzmann equation at a constant relaxation time, on r²SCAN's bands with spin–orbit coupling", "program": "The DFT code and BoltzTraP2 26.3.1", "known_error": "In our tests on six undoped semimetals at 300 K, it had the wrong sign in four, and missed the measured coefficients by 9 to 177 μV/K. In later tests with the DFT code on ScAs and WSi₂, whose bands overlap by over 1 eV, it had the right signs, and missed their small coefficients by up to 7 μV/K. Our only test on a doped crystal whose bands overlap by over 0.1 eV in r²SCAN was Cu₃SbSe₄, which is really a semiconductor, and there it missed measured coefficients by up to 340 μV/K."}, "notes": ["Each mass is that of one parabolic band with as many electrons and the same conductivity or Seebeck coefficient. Those are of the electrons alone, and count the undoped crystal's own among them.", "While one sign of carrier conducts, the coefficient depends on how the relaxation time changes with energy, and not on its length. The second set of values has scattering in proportion to the density of states, which in doped crystals missed measurements by more, nearly always falling short, and sometimes had the wrong sign. Among undoped semimetals it had the measured sign in CoSi, NbP, NbAs, TaAs and ScAs, but on r²SCAN's bands not in Fe₂VAl.", "Doping only moves the Fermi level in the static crystal's bands, which is crude at 10²¹ per cm³. Phonon drag and polarons are left out, and whether the crystal can be so doped or so heated isn't calculated."], "caution": "Some of these results are doubtful; see the notes after them.", "structure": {"cell": {"a": 5.973}, "sites": [["Ru", "8c", 0.25, 0.25, 0.25], ["V", "4a", 0, 0, 0], ["Ga", "4b", 0.5, 0.5, 0.5]], "relaxed_in": "r²SCAN", "starting_structure": "a calculated one from the Materials Cloud three-dimensional crystals database, as copied in the data set Massive Atomic Diversity"}, "values": {"net_doping_per_cm3": [1e+18, 1e+19, 1e+20, 1e+21], "seebeck_coefficient_microvolt_per_K": {"300 K": [1, 1, 0, -3], "600 K": [2, 2, 1, -4], "900 K": [5, 5, 4, -5]}, "seebeck_coefficient_with_scattering_by_density_of_states_microvolt_per_K": {"300 K": [11, 11, 11, 10], "600 K": [22, 22, 22, 21], "900 K": [32, 32, 32, 32]}, "conductivity_over_relaxation_time_1e18_per_ohm_m_s": {"300 K": [92, 92, 91, 93], "600 K": [93, 93, 93, 94], "900 K": [96, 96, 96, 96]}, "undoped_seebeck_coefficient_microvolt_per_K": {"300 K": 1, "600 K": 2, "900 K": 5}, "undoped_seebeck_coefficient_with_scattering_by_density_of_states_microvolt_per_K": {"300 K": 11, "600 K": 22, "900 K": 32}, "undoped_conductivity_over_relaxation_time_1e18_per_ohm_m_s": {"300 K": 92, "600 K": 93, "900 K": 96}, "undoped_carriers_of_each_sign_per_cm3": {"300 K": 9.2e+20, "600 K": 9.7e+20, "900 K": 1.1e+21}, "fermi_level_above_the_conduction_band_bottom_eV": {"300 K": [0.31, 0.31, 0.32, 0.4], "600 K": [0.31, 0.31, 0.32, 0.4], "900 K": [0.3, 0.3, 0.31, 0.39]}, "conductivity_mass_in_electron_masses": {"300 K": [0.67, 0.68, 0.69, 0.79], "600 K": [0.71, 0.71, 0.72, 0.82], "900 K": [0.77, 0.77, 0.78, 0.89]}, "seebeck_mass_in_electron_masses": {"300 K": [1.1, 1.1, 1.1, 1.2], "600 K": [1.1, 1.1, 1.1, 1.2], "900 K": [1.2, 1.2, 1.2, 1.2]}, "highest_power_factor_over_relaxation_time_1e10_W_per_m_K2_s": {"300 K": 0.06, "600 K": 0.18, "900 K": 0.26}, "doping_at_that_power_factor_per_cm3": {"300 K": 1e+21, "600 K": 1e+21, "900 K": 1e+21}, "seebeck_coefficient_at_that_power_factor_microvolt_per_K": {"300 K": -3, "600 K": -4, "900 K": -5}, "overlap_of_these_bands_eV": 0.77}, "ground_state": {"method": "r²SCAN", "program": "dft", "energy_above_hull_meV_per_atom": 0, "magnetic_order": "none"}, "notes_on_the_results": {"notes": ["The undoped crystal's own electrons and holes change the coefficient by 10 μV/K or more up to 10²¹ per cm³ at 300 K, up to 10²¹ at 600 K and up to 10²¹ at 900 K, and the second set's often at heavier doping and lower temperature too. Those values, of which some even have their sign reversed, hang on the overlap, and on giving electrons and holes the same relaxation time. HSE06 gives these bands no gap.", "The bands have an overlap of 0.77 eV, against an overlap of 0.72 eV without spin–orbit coupling. A narrow gap or an overlap can change much with the method, and these results with it.", "Within 0.3 eV of their bottom, the conduction bands have minima at X (3 valleys). Valleys with a barrier of under 15 meV between them count as one.", "BoltzTraP2 interpolated the bands from 342 k-points that symmetry leaves distinct, and misses further points in and around the overlap by about 1 meV.", "If the real crystal has a gap, even HSE06 may leave it too narrow or closed, since the structure was relaxed without one, which can move the bonds that set it.", "The undoped values hang on the overlap, and the coefficient above all on the assumption that electrons and holes have the same relaxation time.", "The highest power factor is sought among the dopings of 10¹⁷ to 10²¹ per cm³ that give the coefficient the carriers' own sign, and leave the Fermi level within 0.5 eV of the overlap. At 300, 600 and 900 K it is still rising at one of those limits. At 300, 600 and 900 K its coefficient is under 100 μV/K in size, so the carriers' own conduction of heat would leave a poor thermoelectric."]}, "run_times": {"this_property": ["r²SCAN+SOC single point with band energies (4 atoms, 1,024 k-points, bands at 35 k-points): 12 s on 4 vCPUs (AMD EPYC).", "r²SCAN+SOC single point with band energies, 2 runs (4 atoms, 1,024 k-points): 10 s (bands at 194 k-points) and 11 s (bands at 149 k-points) on 16 vCPUs (AMD EPYC).", "BoltzTraP2, band interpolation and Boltzmann transport (4 atoms, 9 bands, 342 irreducible k-points): 13 s on 4 vCPUs (AMD EPYC).", "BoltzTraP2, band interpolation and search for valleys (4 atoms, 9 bands, 342 irreducible k-points): 7 s on 4 vCPUs (AMD EPYC).", "Together these used 7.7 vCPU-minutes."]}}